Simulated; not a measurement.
{"what": "Decomposition of SiBrI3 in the gas", "formula": "SiBrI3", "about": "The first step by which one uncharged molecule falls into two, in the gas, which competes with atomic layer deposition. Routes of several steps, chains of radicals, reactions between molecules and those on surfaces weren't searched, and any of them can be far faster. The molecule is a precursor, a co-reactant or a possible by-product of a cycle that deposits a conductor, and may never have been made. Formulas show which atoms are joined, and no multiple bonds.", "method": {"program": "The DFT code, in Gaussian basis sets, with all electrons and scalar relativity (X2C), but for the values that are marked as in plane waves.", "search": "The learned potential OrbMol-v2 searched each species' shapes, conformers and spins. It also ranked the breaking of every bond outside a ring, and the usual eliminations, in which an atom or group moves through a ring of up to six to another that then leaves. It sought the saddles of up to six with low products. DFT followed the loss of each ligand from a metal, and what the potential found likeliest of the rest. Retro-ene steps, those that break two bonds of a ring, and most within one alkyl group weren't searched.", "structures": "The lowest few forms of each low spin, and the saddles, were relaxed in PBE0-D3(BJ), which also gave the harmonic vibrations. That used x2c-TZVPPall on C and H, and the energies' basis on other atoms.", "energies": "Single points on those structures, each with a search for lower electronic states, in x2c-TZVPPall (quadruple zeta from K on) with added diffuse functions, and with no counterpoise correction. Open shells are unrestricted, and so is a singlet where that lowers it. Each species has the spin that is lowest in ωB97M-V, which is the main method, and a saddle has the molecule's. ωB97M(2) is a double hybrid, which can fail badly for a partly filled d shell.", "CCSD(T)": "On restricted Hartree–Fock orbitals, in x2c-TZVPPall, plus MP2's change on going to x2c-QZVPPall with added diffuse functions. Hf to Hg instead have cc-pwCVTZ-PP and cc-pwCVQZ-PP, with core potentials. The valence is correlated, with any shells just under it. It isn't extrapolated to a complete basis.", "plane_waves": "Four functionals that are used on metals' surfaces are shown for comparison, and enter no rate. They are PAW single points on the same structures and spins, with 10 Å or more between periodic images, and cutoffs centred on 510 or 570 eV. RPBE has no dispersion, and optB88-vdW is close kin to rev-vdW-DF2, so their agreement shows little.", "thermal_terms": "An ideal gas of rigid rotors with unscaled harmonic vibrations, in one conformer. The entropy of modes under about 100 cm⁻¹ is damped by Grimme's formula. All the methods share these terms, and the spin–orbit shift.", "charges_and_bond_orders": "Intrinsic charges come from the DFT code's own form of intrinsic atomic orbitals, and bond orders are Wiberg–Mayer indices in similar orbitals.", "rates": "A channel with a saddle has transition-state theory's rate, with no tunnelling. One without is a rough ceiling, as no path was calculated: the equilibrium constant, times the rate at which its products would rejoin at every collision of hard spheres 5 Å across. That ceiling and kT/h cap every channel. A barrier to rejoining, a change of spin or the need to line up can make the real rate lower by powers of ten. Each is then slowed to 100 Pa of N2 by Lindemann and Hinshelwood's formula, with strong collisions and harmonic states. They're forward rates alone, and an error of 10 kJ/mol changes one 8-fold at 300 °C. The shared entropies' error can be tenfold too, and isn't in the spread."}, "check_against_measurements": "On 36 measured main-group bond enthalpies (nearly all to H, halogens or alkyls, and none of them to Ga or In), ωB97M-V is off by a mean of 10 kJ/mol (3.1%), and passes the marks that were set beforehand. Against 5 measured rates of silanes' and aluminium alkyls' eliminations at high pressure, the rates were off by a mean factor of 18.1 in ωB97M-V, 19.8 in PBE0-D3(BJ) and 86.0 in r²SCAN-D4. As free-energy barriers, in ωB97M-V, 8 differences between them of over 0.2 eV (0.68 on average) were 29% off, and 100% had the right sign. So ωB97M-V missed our pass mark (tenfold, with differences under 50% off and 85% right in sign). No transition metal's rate was checked, nor the slowing at low pressure.", "searched": {"starts_of_the_molecule": 16, "channels_ranked_by_the_learned_potential": 4, "saddles_sought": 1, "saddles_that_it_found": 1}, "channels": [{"reaction": "SiBrI3 → SiBrI2 + I", "how": "a covalent bond breaks", "products_less_the_molecule": {"enthalpy_at_298_K_kJ_per_mol": {"ωB97M-V": 268.2, "PBE0-D3(BJ)": 267.7, "r²SCAN-D4": 256.9, "ωB97M(2)": 280.1, "CCSD(T)": 275.5}, "agreement": "They agree on its sign, and span 23 kJ/mol, or 9% of ωB97M-V's.", "the_same_in_plane_waves": {"rev-vdW-DF2": 255.1, "r²SCAN+rVV10": 260.3, "optB88-vdW": 251.9, "RPBE": 225.5}, "spin–orbit_shift_within_those_kJ_per_mol (self-consistent two-component PBE0's)": -31.5, "PBE0-D3(BJ)_entropy_at_298_K_and_1_bar_J_per_mol_K": 151}, "ceiling_on_the_forward_rate_at_300_°C": {"log10_per_s_in_100_Pa_of_N2": {"ωB97M-V": -8.9, "PBE0-D3(BJ)": -8.9, "r²SCAN-D4": -8.0, "ωB97M(2)": -9.8, "CCSD(T)": -9.5}, "in_ωB97M-V": {"at_high_pressure": {"log10_per_s": -6.8, "Arrhenius_energy_kJ_per_mol": 269, "log10_of_the_prefactor_per_s": 17.7}, "log10_of_the_share_of_10_Pa_of_this_reactant_that_this_step_alone_would_split_at_equilibrium": -6.2}}}, {"reaction": "SiBrI3 → SiI3 + Br", "how": "a covalent bond breaks", "products_less_the_molecule": {"enthalpy_at_298_K_kJ_per_mol": {"ωB97M-V": 342.7, "PBE0-D3(BJ)": 336.5, "r²SCAN-D4": 331.6, "ωB97M(2)": 351.0, "CCSD(T)": 345.9}, "agreement": "They agree on its sign, and span 19 kJ/mol, or 6% of ωB97M-V's.", "the_same_in_plane_waves": {"rev-vdW-DF2": 325.7, "r²SCAN+rVV10": 335.3, "optB88-vdW": 322.0, "RPBE": 295.6}, "spin–orbit_shift_within_those_kJ_per_mol (self-consistent two-component PBE0's)": -16.4, "PBE0-D3(BJ)_entropy_at_298_K_and_1_bar_J_per_mol_K": 143}, "ceiling_on_the_forward_rate_at_300_°C": {"log10_per_s_in_100_Pa_of_N2": {"ωB97M-V": -14.9, "PBE0-D3(BJ)": -14.4, "r²SCAN-D4": -14.0, "ωB97M(2)": -15.6, "CCSD(T)": -15.2}, "in_ωB97M-V": {"at_high_pressure": {"log10_per_s": -14.0, "Arrhenius_energy_kJ_per_mol": 342, "log10_of_the_prefactor_per_s": 17.2}, "log10_of_the_share_of_10_Pa_of_this_reactant_that_this_step_alone_would_split_at_equilibrium": -9.8}}}, {"reaction": "SiBrI3 → SiBrI + I2", "how": "an elimination", "products_less_the_molecule": {"enthalpy_at_298_K_kJ_per_mol": {"ωB97M-V": 269.6, "PBE0-D3(BJ)": 286.0, "r²SCAN-D4": 285.3, "ωB97M(2)": 280.0, "CCSD(T)": 278.9}, "agreement": "They agree on its sign, and span 16 kJ/mol, or 6% of ωB97M-V's.", "the_same_in_plane_waves": {"rev-vdW-DF2": 244.1, "r²SCAN+rVV10": 288.0, "optB88-vdW": 241.7, "RPBE": 222.4}, "spin–orbit_shift_within_those_kJ_per_mol (self-consistent two-component PBE0's)": -2.6, "PBE0-D3(BJ)_entropy_at_298_K_and_1_bar_J_per_mol_K": 172}, "saddle": "The learned potential found a saddle, but neither PBE0-D3(BJ) nor ωB97M-V gave one from it that joins these. It has no rate."}], "these_channels_together": {"conditions": "10 Pa of the vapour in 100 Pa of N2. In ωB97M-V at 300 °C the fastest is SiBrI3 → SiBrI2 + I, which has only a ceiling. It's for single molecules, with no oligomer counted.", "fastest_of_them_at_300_°C": "the same in every method", "log10_of_the_ceiling_on_the_forward_rate_per_s": {"100 °C": {"ωB97M-V": -20.9, "PBE0-D3(BJ)": -20.8, "r²SCAN-D4": -19.4, "ωB97M(2)": -22.4, "CCSD(T)": -21.8}, "200 °C": {"ωB97M-V": -13.5, "PBE0-D3(BJ)": -13.5, "r²SCAN-D4": -12.4, "ωB97M(2)": -14.7, "CCSD(T)": -14.3}, "300 °C": {"ωB97M-V": -8.9, "PBE0-D3(BJ)": -8.9, "r²SCAN-D4": -8.0, "ωB97M(2)": -9.8, "CCSD(T)": -9.5}, "400 °C": {"ωB97M-V": -5.7, "PBE0-D3(BJ)": -5.7, "r²SCAN-D4": -5.0, "ωB97M(2)": -6.5, "CCSD(T)": -6.2}}, "spread_across_methods_in_powers_of_ten": {"100 °C": 3.0, "200 °C": 2.3, "300 °C": 1.8, "400 °C": 1.5}, "°C_at_which_the_ceiling_on_the_forward_rate_reaches_0.01_per_s": {"ωB97M-V": 585, "PBE0-D3(BJ)": 580, "r²SCAN-D4": 550, "ωB97M(2)": 620, "CCSD(T)": 605}, "°C_at_which_SiBrI3 → SiBrI2 + I_alone_would_split_1%_of_10_Pa_of_its_reactant_at_equilibrium": {"ωB97M-V": 595, "PBE0-D3(BJ)": 590, "r²SCAN-D4": 555, "ωB97M(2)": 630, "CCSD(T)": 615}}, "species": [{"species": "SiBrI3", "spin_in_ωB97M-V": "singlet", "in_PBE0-D3(BJ)": {"bond_lengths_Å": {"Si–Br": [2.2], "Si–I": [2.43]}, "dipole_moment_D": 0.27, "highest_filled_level_eV": -7.74, "orbital_gap_eV": 5.27, "zero_point_energy_kJ_per_mol": 11.5, "entropy_at_298_K_J_per_mol_K": 407, "atoms_Å": "Br 0.000 0.000 0.000; Si 1.836 0.925 -0.794; I 3.237 -0.800 -1.767; I 3.016 2.021 1.020; I 1.233 2.554 -2.488"}}, {"species": "SiBrI2", "spin_in_ωB97M-V": "doublet", "in_PBE0-D3(BJ)": {"bond_lengths_Å": {"Si–Br": [2.22], "Si–I": [2.44]}, "atoms_Å": "Br 0.000 0.000 0.000; Si 2.069 -0.778 -0.191; I 2.024 -3.205 -0.470; I 3.201 0.311 -2.063"}}, {"species": "I", "spin_in_ωB97M-V": "doublet"}, {"species": "Br", "spin_in_ωB97M-V": "doublet"}, {"species": "SiI3", "spin_in_ωB97M-V": "doublet", "in_PBE0-D3(BJ)": {"bond_lengths_Å": {"Si–I": [2.44]}, "atoms_Å": "I 0.000 0.000 0.000; Si -1.176 -0.958 -1.918; I -1.330 -3.389 -1.709; I -3.401 0.029 -2.149"}}, {"species": "SiBrI", "spin_in_ωB97M-V": "singlet", "in_PBE0-D3(BJ)": {"bond_lengths_Å": {"Si–Br": [2.25], "Si–I": [2.48]}, "atoms_Å": "Br 0.000 0.000 0.000; Si 2.227 -0.281 -0.022; I 2.465 -2.565 -0.952"}}, {"species": "I2", "spin_in_ωB97M-V": "singlet", "in_PBE0-D3(BJ)": {"bond_lengths_Å": {"I–I": [2.65]}, "atoms_Å": "I 0.000 0.000 0.000; I 1.816 1.906 -0.337"}}], "relaxed_again_in_plane_waves": {"method": "From the same search, relaxed in rev-vdW-DF2 with the spin held, and with vibrations by finite differences. Its entropy is harmonic, at 1 bar, with softer modes raised to 50 cm⁻¹.", "species": [{"species": "SiBrI3", "in_rev-vdW-DF2": {"spin": "singlet", "entropy_at_298_K_J_per_mol_K": 422, "wavenumbers_cm⁻¹_(imaginary_as_negative)": "60 61 96 97 97 176 394 395 435"}}]}, "run_times": ["search over shapes, conformers and spins, with the learned potential OrbMol-v2, 5 runs (2 to 5 atoms): 8 to 20 s each on 4 vCPUs (AMD EPYC, Intel Xeon).", "rev-vdW-DF2 relaxations and vibrations in plane waves, in the DFT code (5 atoms): 420 s on 8 vCPUs (AMD EPYC).", "single points in four functionals in plane waves, in the DFT code, 8 runs (1 to 5 atoms): 76 to 297 s each on 8 vCPUs (AMD EPYC).", "PBE0-D3(BJ) relaxations and vibrations, in the DFT code (5 atoms): 418 s on 8 vCPUs (AMD EPYC).", "single points in four functionals, with PBE0's charges and bond orders, in the DFT code (5 atoms): 75 s on 8 vCPUs (AMD EPYC).", "survey of the ways to fall apart, with the learned potential OrbMol-v2 (5 atoms): 21 s on 4 vCPUs (AMD EPYC).", "PBE0 single points without and with spin–orbit coupling, in the DFT code, 7 runs (1 to 5 atoms): 3 to 50 s each on 4 vCPUs (AMD EPYC).", "CCSD(T) in a triple-zeta basis, and MP2 in a quadruple-zeta one, in the DFT code, 3 runs (4 to 5 atoms): 46 to 110 s each on 16 vCPUs (AMD EPYC).", "PBE0-D3(BJ) relaxations and vibrations, in the DFT code, 6 runs (1 to 4 atoms): 6 to 723 s each on 4 vCPUs (AMD EPYC).", "single points in four functionals, with PBE0's charges and bond orders, in the DFT code, 6 runs (1 to 4 atoms): 5 to 99 s each on 4 vCPUs (AMD EPYC).", "CCSD(T) in a triple-zeta basis, and MP2 in a quadruple-zeta one, in the DFT code, 2 runs (1 atoms): 4 to 5 s each on 4 vCPUs (AMD EPYC).", "search for a saddle point, with the learned potential OrbMol-v2 (5 atoms): 68 s on 4 vCPUs (AMD EPYC).", "CCSD(T) in a triple-zeta basis, and MP2 in a quadruple-zeta one, in the DFT code, 2 runs (2 to 3 atoms): 7 to 16 s each on 8 vCPUs (AMD EPYC).", "PBE0-D3(BJ) saddle search and vibrations, in the DFT code (5 atoms): 756 s on 8 vCPUs (AMD EPYC).", "ωB97M-V saddle search, relaxations and vibrations, in the DFT code (5 atoms): 1,904 s on 8 vCPUs (AMD EPYC)."]}